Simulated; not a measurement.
{"formula": "BaSm2Se4", "space_group": "Pnma", "property": "band gap", "method": {"name": "HSE06, without phonons or spin–orbit coupling", "program": "our DFT code", "known_error": "In our tests on six semiconductors with 4f electrons in the core, HSE06's gap was narrower than the measured one, mostly an edge of absorption, by 0.35 eV on average and by up to 0.6."}, "notes": ["Real 4f levels can lie within the gap, and absorb light below it.", "The remaining notes are on the crystal's structure and ground state.", "Sm is calculated as trivalent, with its 4f electrons held in the core, so their moment and levels are left out. Its PAW file is pslibrary's, regenerated with an added f projector that was set by agreement with VASP.", "Sm's empty 4f level may really lie below the conduction band, and narrow the gap."], "caution": "The crystal's structure or ground state is in some doubt; see the notes after the results.", "structure": {"cell": {"a": 12.771, "b": 4.26, "c": 15.315}, "sites": [["Ba", "4c", 0.2438, 0.25, 0.1624], ["Sm", "4c", 0.0722, 0.25, 0.3927], ["Sm", "4c", 0.0772, 0.25, 0.8984], ["Se", "4c", 0.0823, 0.25, 0.5801], ["Se", "4c", 0.2905, 0.25, 0.8292], ["Se", "4c", 0.3687, 0.25, 0.5237], ["Se", "4c", 0.4804, 0.25, 0.2826]], "relaxed_in": "r²SCAN+rVV10", "starting_structure": "a calculated one from the Materials Project"}, "values": {"band_gap_eV": 2.07, "gap_type": "direct", "valence_top_at": "Γ", "conduction_bottom_at": "Γ", "least_direct_gap_eV": 2.07}, "ground_state": {"method": "r²SCAN+rVV10", "program": "our DFT code", "energy_above_hull_meV_per_atom": 0, "band_gap_eV": 1.65, "magnetic_order_without_4f_moments": "none"}, "notes_on_the_results": {"notes": ["The remaining notes are on the crystal's structure and ground state.", "Learned potentials relaxed some other structures of this formula and put them higher, and DFT didn't calculate them, so one may still be lower."]}, "run_times": {"this_property": ["Our DFT code, HSE06 single point with band energies (28 atoms, 10 k-points, bands at 2 k-points): 5.1 min on 32 vCPUs (AMD EPYC)."]}}